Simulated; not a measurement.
{"material": "Be(0001) on CoSi(001) (FeSi structure)", "family": "metal films on silicides and a germanide", "design": {"metal": "Be(0001)", "substrate": "CoSi(001)"}, "interface": "Be(0001) on CoSi(001) (FeSi structure)", "metal_structure": "hcp", "model": "A clean film on a clean face, at 0 K. It is strained to a common cell with at least six of its atoms to a layer, and never to a smaller one or a multiple of that, even where the two lattices match, so it usually meets the face at many different sites. The work of adhesion is the work to part them, or twice the metal's surface energy if that is less. The contact angle follows from it by the Young–Dupré equation.", "method": "r²SCAN+rVV10 with PAW at 450 eV, in the DFT code. The learned potential PET-MAD searched for the face's reconstruction and the film's placing, and DFT relaxed the lowest that it found, with the ceramic's lower half held and the film's outer layers rigid. There is no dipole correction. Each material's crystal and surface energy, and an insulator's band edges, were calculated once beforehand, and aren't among this design's timed runs.", "check_against_measurements": {"summary": "No measurement of wetting was found for these crystals, so the values are unchecked. On insulating oxides and halides, the same method's changes were 0.73 J/m² off, against 0.84 for predicting none.", "properties": {}}, "work_of_adhesion_J_per_m2": 3.06, "work_to_part_J_per_m2": 3.06, "work_to_part_before_sides_relax_J_per_m2": 3.41, "work_to_part_by_PET_MAD_J_per_m2": 2.42, "given_back_as_sides_relax_J_per_m2": {"film": 0.2, "ceramic": 0.14}, "contact_angle_degrees": 58, "metal_surface_energy_J_per_m2": 1.99, "ceramic_surface_energy_mean_of_both_faces_J_per_m2": 2.4, "first_layer_above_highest_ceramic_atom_angstrom": 1.74, "first_layer_to_nearest_ceramic_atom": {"Be–Co": {"least_angstrom": 2.11, "mean_angstrom": 2.37, "film_atoms": 17, "film_atoms_near_the_least": 13, "near_means_within_angstrom": 0.35}, "Be–Si": {"least_angstrom": 2.18, "mean_angstrom": 2.41, "film_atoms": 17, "film_atoms_near_the_least": 14, "near_means_within_angstrom": 0.35}}, "in_the_top_angstrom_of_a_cell_of_the_bare_face": "2 Si and 2 Co", "area_angstrom2": 76.6, "film_principal_strains": [0.0405, -0.0212], "angle_as_laid_between_film_shortest_in_plane_bond_and_face_shortest_repeat_degrees": 6.3, "k_mesh": [4, 2, 1], "crystals": ["CoSi is indexed in P213, with a = 4.376 Å, as DFT relaxed it. It started from the Crystallography Open Database's entry 1010036, which PET-MAD relaxed first."], "structure_relaxed_by_PET_MAD": {"cell_angstrom": [[4.376, 4.376, 0.0], [-8.751, 8.751, 0.0], [0.0, 0.0, 25.578]], "elements": ["Co", "Co", "Co", "Co", "Si", "Si", "Si", "Si", "Si", "Si", "Si", "Si", "Co", "Co", "Co", "Co", "Co", "Co", "Co", "Co", "Si", "Si", "Si", "Si", "Si", "Si", "Si", "Si", "Co", "Co", "Co", "Co", "Co", "Co", "Co", "Co", "Si", "Si", "Si", "Si", "Si", "Si", "Si", "Si", "Co", "Co", "Co", "Co", "Co", "Co", "Co", "Co", "Si", "Si", "Si", "Si", "Si", "Si", "Si", "Si", "Co", "Co", "Co", "Co", "Be", "Be", "Be", "Be", "Be", "Be", "Be", "Be", "Be", "Be", "Be", "Be", "Be", "Be", "Be", "Be", "Be", "Be", "Be", "Be", "Be", "Be", "Be", "Be", "Be", "Be", "Be", "Be", "Be", "Be", "Be", "Be", "Be", "Be", "Be", "Be", "Be", "Be", "Be", "Be", "Be", "Be", "Be", "Be", "Be", "Be", "Be", "Be", "Be", "Be", "Be", "Be", "Be", "Be", "Be", "Be", "Be", "Be", "Be", "Be", "Be", "Be", "Be", "Be", "Be", "Be", "Be", "Be"], "positions_angstrom": [[-0.494, 6.984, 5.547], [-4.87, 6.984, 5.547], [-4.87, 11.359, 5.547], [-0.494, 2.608, 5.547], [-2.69, 6.176, 5.5], [-2.69, 10.552, 5.5], [1.685, 1.8, 5.5], [1.685, 6.176, 5.5], [-0.43, 4.792, 6.126], [-0.43, 9.167, 6.126], [-4.805, 9.167, 6.126], [3.946, 4.792, 6.126], [-2.654, 8.328, 6.346], [-7.03, 8.328, 6.346], [1.721, 3.952, 6.346], [-2.654, 3.952, 6.346], [-1.749, 6.091, 7.622], [-1.749, 10.467, 7.622], [-6.125, 10.467, 7.622], [2.627, 6.091, 7.622], [-3.975, 6.967, 7.635], [-3.975, 11.342, 7.635], [0.401, 2.591, 7.635], [0.401, 6.967, 7.635], [-1.778, 8.342, 8.458], [-6.154, 8.342, 8.458], [2.598, 3.966, 8.458], [-1.778, 3.966, 8.458], [-3.92, 4.831, 8.503], [-3.92, 9.207, 8.503], [0.456, 0.456, 8.503], [0.456, 4.831, 8.503], [-0.466, 7.008, 9.768], [-4.843, 7.017, 9.767], [-4.832, 11.406, 9.779], [-0.456, 2.65, 9.774], [-2.616, 6.133, 9.834], [-2.615, 10.519, 9.83], [1.788, 1.776, 9.845], [1.775, 6.147, 9.84], [-0.403, 4.777, 10.649], [-4.797, 4.765, 10.638], [-4.784, 9.167, 10.649], [-0.392, 0.419, 10.652], [-2.671, 8.251, 10.686], [-7.02, 8.282, 10.672], [1.754, 3.917, 10.698], [-2.664, 3.889, 10.709], [-1.74, 6.062, 11.953], [-6.112, 6.079, 11.93], [-6.043, 10.532, 12.01], [-1.703, 1.748, 11.988], [-3.97, 6.92, 12.127], [-3.922, 11.358, 12.186], [0.429, 2.625, 12.033], [0.404, 6.936, 12.073], [-1.773, 8.237, 12.802], [-6.123, 8.305, 12.741], [2.71, 4.012, 12.818], [-1.733, 3.932, 12.849], [-3.979, 4.76, 12.872], [-3.912, 9.121, 12.855], [-8.185, 9.253, 12.85], [0.476, 4.799, 12.884], [-4.731, 13.806, 14.763], [-5.72, 11.73, 14.782], [-2.348, 14.073, 14.6], [-6.013, 15.594, 14.668], [-7.02, 13.518, 14.748], [-3.654, 15.842, 14.466], [-7.272, 17.389, 14.782], [-8.286, 15.243, 14.615], [-4.95, 17.634, 14.785], [-8.518, 19.189, 14.713], [-9.475, 17.168, 14.768], [-6.237, 19.459, 14.485], [-9.622, 21.116, 14.727], [-10.871, 18.947, 14.373], [-11.844, 16.93, 14.732], [-12.109, 20.881, 14.61], [-13.123, 18.787, 14.739], [-4.753, 15.171, 16.462], [-5.787, 13.092, 16.525], [-2.47, 15.402, 16.458], [-6.039, 16.944, 16.54], [-7.062, 14.882, 16.481], [-3.721, 17.207, 16.542], [-7.293, 18.746, 16.494], [-8.344, 16.672, 16.522], [-9.392, 14.623, 16.482], [-8.572, 20.553, 16.482], [-9.639, 18.485, 16.486], [-10.648, 16.431, 16.503], [-9.886, 22.387, 16.476], [-10.902, 20.307, 16.428], [-11.926, 18.244, 16.511], [-3.451, 13.362, 16.528], [-13.19, 20.082, 16.456], [-4.683, 13.827, 18.293], [-5.713, 11.768, 18.293], [-2.367, 14.084, 18.293], [-5.97, 15.628, 18.293], [-7.0, 13.569, 18.293], [-3.654, 15.886, 18.293], [-7.257, 17.43, 18.293], [-8.287, 15.371, 18.293], [-4.941, 17.688, 18.293], [-8.544, 19.232, 18.293], [-9.574, 17.173, 18.293], [-6.228, 19.489, 18.293], [-9.831, 21.034, 18.293], [-10.861, 18.974, 18.293], [-11.89, 16.915, 18.293], [-12.148, 20.776, 18.293], [-13.177, 18.717, 18.293], [-4.769, 15.114, 20.078], [-5.799, 13.054, 20.078], [-2.453, 15.371, 20.078], [-6.056, 16.915, 20.078], [-7.086, 14.856, 20.078], [-3.74, 17.173, 20.078], [-7.343, 18.717, 20.078], [-8.373, 16.658, 20.078], [-9.402, 14.599, 20.078], [-8.63, 20.519, 20.078], [-9.66, 18.46, 20.078], [-10.689, 16.401, 20.078], [-9.917, 22.321, 20.078], [-10.946, 20.262, 20.078], [-11.976, 18.202, 20.078], [-3.482, 13.312, 20.078], [-13.263, 20.004, 20.078]]}, "structure_relaxed_by_DFT": {"cell_angstrom": [[4.376, 4.376, 0.0], [-8.751, 8.751, 0.0], [0.0, 0.0, 25.578]], "elements": ["Co", "Co", "Co", "Co", "Si", "Si", "Si", "Si", "Si", "Si", "Si", "Si", "Co", "Co", "Co", "Co", "Co", "Co", "Co", "Co", "Si", "Si", "Si", "Si", "Si", "Si", "Si", "Si", "Co", "Co", "Co", "Co", "Co", "Co", "Co", "Co", "Si", "Si", "Si", "Si", "Si", "Si", "Si", "Si", "Co", "Co", "Co", "Co", "Co", "Co", "Co", "Co", "Si", "Si", "Si", "Si", "Si", "Si", "Si", "Si", "Co", "Co", "Co", "Co", "Be", "Be", "Be", "Be", "Be", "Be", "Be", "Be", "Be", "Be", "Be", "Be", "Be", "Be", "Be", "Be", "Be", "Be", "Be", "Be", "Be", "Be", "Be", "Be", "Be", "Be", "Be", "Be", "Be", "Be", "Be", "Be", "Be", "Be", "Be", "Be", "Be", "Be", "Be", "Be", "Be", "Be", "Be", "Be", "Be", "Be", "Be", "Be", "Be", "Be", "Be", "Be", "Be", "Be", "Be", "Be", "Be", "Be", "Be", "Be", "Be", "Be", "Be", "Be", "Be", "Be", "Be", "Be"], "positions_angstrom": [[-0.494, 6.984, 5.547], [-4.87, 6.984, 5.547], [-4.87, 11.359, 5.547], [-0.494, 2.608, 5.547], [-2.69, 6.176, 5.5], [-2.69, 10.552, 5.5], [1.685, 1.8, 5.5], [1.685, 6.176, 5.5], [-0.43, 4.792, 6.126], [-0.43, 9.167, 6.126], [-4.805, 9.167, 6.126], [3.946, 4.792, 6.126], [-2.654, 8.328, 6.346], [-7.03, 8.328, 6.346], [1.721, 3.952, 6.346], [-2.654, 3.952, 6.346], [-1.749, 6.091, 7.622], [-1.749, 10.467, 7.622], [-6.125, 10.467, 7.622], [2.627, 6.091, 7.622], [-3.975, 6.967, 7.635], [-3.975, 11.342, 7.635], [0.401, 2.591, 7.635], [0.401, 6.967, 7.635], [-1.778, 8.342, 8.458], [-6.154, 8.342, 8.458], [2.598, 3.966, 8.458], [-1.778, 3.966, 8.458], [-3.92, 4.831, 8.503], [-3.92, 9.207, 8.503], [0.456, 0.456, 8.503], [0.456, 4.831, 8.503], [-0.464, 7.003, 9.78], [-4.843, 7.014, 9.782], [-4.839, 11.401, 9.802], [-0.456, 2.643, 9.789], [-2.622, 6.14, 9.833], [-2.621, 10.523, 9.833], [1.783, 1.782, 9.861], [1.774, 6.15, 9.849], [-0.412, 4.78, 10.643], [-4.806, 4.768, 10.634], [-4.797, 9.174, 10.65], [-0.398, 0.431, 10.653], [-2.682, 8.264, 10.688], [-7.029, 8.294, 10.669], [1.749, 3.939, 10.714], [-2.674, 3.902, 10.717], [-1.751, 6.053, 11.959], [-6.115, 6.073, 11.942], [-6.048, 10.538, 12.064], [-1.718, 1.744, 12.032], [-3.977, 6.915, 12.116], [-3.933, 11.352, 12.158], [0.411, 2.626, 12.02], [0.382, 6.937, 12.053], [-1.765, 8.231, 12.777], [-6.122, 8.282, 12.718], [2.724, 4.007, 12.816], [-1.73, 3.929, 12.834], [-3.959, 4.755, 12.878], [-3.913, 9.104, 12.84], [-8.178, 9.259, 12.823], [0.472, 4.812, 12.884], [-4.744, 13.76, 14.712], [-5.723, 11.708, 14.737], [-2.324, 14.061, 14.544], [-6.002, 15.574, 14.605], [-7.02, 13.484, 14.714], [-3.643, 15.809, 14.403], [-7.26, 17.368, 14.753], [-8.264, 15.265, 14.551], [-4.933, 17.601, 14.753], [-8.503, 19.195, 14.673], [-9.467, 17.166, 14.733], [-6.247, 19.432, 14.397], [-9.614, 21.125, 14.693], [-10.842, 18.944, 14.334], [-11.824, 16.931, 14.693], [-12.082, 20.865, 14.55], [-13.099, 18.78, 14.705], [-4.734, 15.178, 16.394], [-5.77, 13.094, 16.483], [-2.463, 15.406, 16.414], [-6.023, 16.938, 16.494], [-7.055, 14.877, 16.429], [-3.706, 17.199, 16.512], [-7.276, 18.739, 16.443], [-8.33, 16.649, 16.478], [-9.372, 14.62, 16.428], [-8.55, 20.54, 16.438], [-9.616, 18.48, 16.44], [-10.628, 16.422, 16.454], [-9.862, 22.402, 16.432], [-10.871, 20.317, 16.38], [-11.898, 18.252, 16.466], [-3.428, 13.374, 16.48], [-13.163, 20.095, 16.403], [-4.66, 13.825, 18.251], [-5.69, 11.766, 18.251], [-2.344, 14.083, 18.251], [-5.947, 15.627, 18.251], [-6.977, 13.568, 18.251], [-3.631, 15.884, 18.251], [-7.234, 17.429, 18.251], [-8.264, 15.37, 18.251], [-4.918, 17.686, 18.251], [-8.521, 19.23, 18.251], [-9.551, 17.171, 18.251], [-6.205, 19.488, 18.251], [-9.808, 21.032, 18.251], [-10.838, 18.973, 18.251], [-11.867, 16.914, 18.251], [-12.125, 20.775, 18.251], [-13.154, 18.716, 18.251], [-4.746, 15.112, 20.036], [-5.776, 13.053, 20.036], [-2.43, 15.37, 20.036], [-6.033, 16.914, 20.036], [-7.063, 14.855, 20.036], [-3.717, 17.171, 20.036], [-7.32, 18.716, 20.036], [-8.35, 16.657, 20.036], [-9.379, 14.598, 20.036], [-8.607, 20.518, 20.036], [-9.637, 18.458, 20.036], [-10.666, 16.399, 20.036], [-9.894, 22.319, 20.036], [-10.924, 20.26, 20.036], [-11.953, 18.201, 20.036], [-3.459, 13.31, 20.036], [-13.24, 20.003, 20.036]]}, "run_times": ["search of a film's placings with PET-MAD (132 atoms): 87 s on 16 vCPUs (AMD EPYC).", "r²SCAN+rVV10 relaxation of a slab, 5 runs (64 to 132 atoms): 41 to 151 s each on 16 vCPUs (AMD EPYC)."]}